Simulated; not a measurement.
{"formula": "NaCaCuF6", "space_group": "P-31c", "property": "refractive index and optical absorption", "method": {"name": "r²SCAN by independent particles, moved to HSE06's gap, without excitons, local fields, phonons or spin–orbit coupling", "program": "dft", "known_error": "We have no test on magnets, and in our tests on 54 other crystals with direct gaps over 1.2 eV, it missed the refractive index measured below the gap by 3% on average."}, "notes": ["In a magnet one shift for all transitions is crude, and those within an ion's own shell, which colour many such crystals, are missing.", "The onsets share the error of HSE06's gap. In our tests on 44 magnetic insulators of 3d metals, HSE06 missed the measured gap, mostly an edge of absorption, by 0.7 eV on average, and was usually too wide.", "Coordinates of k are in the reciprocal axes of the conventional cell.", "The remaining notes are on the crystal's structure and ground state.", "r²SCAN can choose the wrong magnetic order, or give one to a crystal that really has none."], "caution": "The crystal's structure or ground state is in some doubt; see the notes after the results.", "structure": {"cell": {"a": 5.546, "c": 9.048}, "sites": [["Na", "2b", 0, 0, 0], ["Ca", "2c", "1/3", "2/3", 0.25], ["Cu", "2d", "2/3", "1/3", 0.25], ["F", "12i", 0.0496, 0.3817, 0.634]], "relaxed_in": "r²SCAN", "starting_structure": "a calculated one from the Alexandria database"}, "values": {"refractive_index_at_long_wavelengths": 1.53, "electronic_permittivity": 2.33, "refractive_index_at_589_nm": 1.56, "refractive_index_at_589_nm_by_polarisation": {"across c": 1.57, "along c": 1.53}, "birefringence_at_long_wavelengths": 0.04, "birefringence_at_589_nm": 0.044, "abbe_number": 22, "onset_of_direct_absorption_at_1_per_μm_eV": 4.31, "onset_above_band_gap_eV": 0.13, "onset_of_direct_absorption_at_10_per_μm_eV": 4.37, "direct_absorption_at_589_nm_per_μm": 0, "efficiency_of_an_ideal_solar_cell_0.5_μm_thick_by_direct_absorption_percent": 0.0}, "ground_state": {"method": "r²SCAN", "program": "dft", "energy_above_hull_meV_per_atom": 33, "magnetic_order": "ferromagnetic", "kind_of_order_is_decided_in_this_method": false}, "notes_on_the_results": {"notes": ["Every transition is moved up by 1.66 eV, which makes the least direct gap 4.29 eV, as in HSE06. The band gap in HSE06 is 4.18 eV, and without phonons nothing is absorbed between the two.", "The transition across r²SCAN's least direct gap, at a point near k = (0.58, −0.25, 0.4), is forbidden or nearly so: its Kane energy 2|p|²/m is under 0.01 eV. The first transition at that point whose mean Kane energy is 1 eV or more lies 2.07 eV higher. But absorption is strong just above that gap, so the transition across the least direct gap doesn't describe the edge.", "Up to 11 eV, the mean ε₂, smoothed by 0.1 eV, has peaks of 1.1 at 4.5 eV, 2.8 at 5.0 eV and 4.9 at 6.5 eV.", "The remaining notes are on the crystal's structure and ground state.", "The magnetic order is undecided, since the lowest states are too close to rank with confidence.", "The gap depends on the order: in r²SCAN and on the same k-points, another state, with opposed spins and no net moment, has a gap that is 0.06 eV wider.", "Without a U, the gap in r²SCAN of a compound with moments on an open d shell can be several times too narrow."]}, "run_times": {"this_property": ["HSE06 single point with band energies (18 atoms, 48 k-points, bands at 5 k-points, spin-polarised): 99 s on 16 vCPUs (Intel Xeon).", "r²SCAN single point with independent-particle optics (18 atoms, 196 k-points, 145 bands, k·p interpolation between the k-points, spin-polarised): 61 s on 16 vCPUs (Intel Xeon).", "r²SCAN single point with independent-particle optics (18 atoms, 196 k-points, 1 k-point for the optics, 39 empty bands, spin-polarised): 42 s on 16 vCPUs (Intel Xeon).", "Together these used 54 vCPU-minutes."]}}